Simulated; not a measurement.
{"formula": "Y2RhGe", "space_group": "P2_1/m", "property": "plasma frequency and Fermi velocity", "method": {"name": "r²SCAN", "program": "The DFT code and BoltzTraP2 26.3.1", "known_error": "In our tests on 28 metals, its plasma frequencies missed the measured ones by 13% in the median and were mostly too high, most of all in the magnets Fe and FeSn, at 1.7 and 2.6 times the measured."}, "notes": ["BoltzTraP2 interpolated the bands from 2358 irreducible k-points. The sums over the Fermi surface are at 300 K, without spin–orbit coupling. The plasma frequency is Drude's, unscreened. All electrons are taken to have one mean free path λ, which isn't calculated. Correlations that make electrons heavier are left out."], "structure": {"cell": {"a": 5.786, "b": 4.182, "c": 7.932, "beta": 111.43}, "sites": [["Y", "2e", 0.187, 0.25, 0.4131], ["Y", "2e", 0.7229, 0.25, 0.9418], ["Rh", "2e", 0.1455, 0.25, 0.7865], ["Ge", "2e", 0.6281, 0.25, 0.295]], "relaxed_in": "r²SCAN", "starting_structure": "a calculated one from the Alexandria database"}, "values": {"plasma_frequency_eV": 2.64, "rms_fermi_velocity_1e5_m_per_s": 3.14, "resistivity_times_mean_free_path_1e-16_ohm_m2": 23.9, "lowest_plasma_frequency_eV": 2.22, "highest_plasma_frequency_eV": 3.08, "resistivity_times_mean_free_path_along_best_axis_1e-16_ohm_m2": 17.0, "resistivity_times_mean_free_path_along_worst_axis_1e-16_ohm_m2": 33.0}, "ground_state": {"method": "r²SCAN", "program": "dft", "energy_above_hull_meV_per_atom": 49, "magnetic_order": "none"}, "notes_on_the_results": {"notes": ["The plasma frequency is 3.08 eV along b, 2.54 at 19° from [101] and 2.22 along [10−1], with a root mean square of 2.64. On their own k-mesh, these sums have 0.60 states per eV and atom at the Fermi level.", "The resistivity times λ is 17.0 × 10⁻¹⁶ Ω m² along b, 27.3 normal to the bc plane and 33.0 along c, with a harmonic mean of 23.9."]}, "run_times": {"this_property": ["r²SCAN single point with band energies, 8 runs (8 atoms, 270 k-points): from 10 s (bands at 124 k-points) to 25 s (bands at 1,179 k-points) on 16 vCPUs (AMD EPYC), summing to 2.1 min.", "BoltzTraP2, band interpolation and Boltzmann transport, 4 runs (8 atoms, 6 bands): from 3 s (320 irreducible k-points) to 20 s (2,358 irreducible k-points) on 4 vCPUs (AMD EPYC), summing to 32 s.", "Together these used 36 vCPU-minutes."]}}